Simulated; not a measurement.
{"formula": "LiTaSiO5", "space_group": "C2/c", "property": "lattice thermal conductivity", "of": {"temperature_K": 300}, "method": {"name": "harmonic phonons by finite displacements in r²SCAN", "program": "Our DFT code for the forces and phonopy 4.13 for the interpolation, with our own scripts for the force constants and sums", "known_error": "In our tests of r²SCAN, 11 of 136 crystals with a measured structure had an imaginary mode, and in 7 crystals whose lowest mode was at 20i to 73i cm⁻¹, VASP's lay within 9 cm⁻¹ of it."}, "notes": ["The values leave out spin–orbit coupling.", "The remaining notes are on the crystal's structure and ground state.", "In a wide-gap oxide of Ti, V, Nb, Ta, Mo or W, the gap in r²SCAN is typically 0 to 15% below the measured edge of absorption, by our tests."], "caution": "Some of these results are doubtful; see the notes after them.", "structure": {"cell": {"a": 7.423, "b": 7.949, "c": 7.421, "beta": 119.16}, "sites": [["Li", "4e", 0, 0.3166, 0.25], ["Ta", "4a", 0, 0, 0], ["Si", "4e", 0, 0.6422, 0.25], ["O", "4e", 0, 0.0761, 0.25], ["O", "8f", 0.0137, 0.2391, 0.5786], ["O", "8f", 0.1933, 0.488, 0.8542]], "relaxed_in": "r²SCAN", "starting_structure": "a calculated one from the Materials Cloud three-dimensional crystals database, as copied in the data set Massive Atomic Diversity"}, "values": {"conductivity_W_per_m_K": null}, "ground_state": {"method": "r²SCAN", "program": "our DFT code", "energy_above_hull_meV_per_atom": 6, "magnetic_order": "none"}, "notes_on_the_results": {"notes": ["No conductivity was calculated, since the Boltzmann equation needs every phonon to be real.", "There are imaginary modes at 6 of the 6 wavevectors that were calculated. The lowest calculated mode is 162i cm⁻¹ at Γ. It has 74% of its kinetic energy on Li and 16% on O, and moves the atoms mostly along c. Li moves furthest. So the crystal would distort at 0 K, unless zero-point motion prevents it. Heat can make such a structure stable, which harmonic phonons can't show.", "The remaining notes are on the crystal's structure and ground state.", "The crystal lies 6 meV per atom above another structure of this formula, a measured one (COD 1534486) in space group P2_1/c."]}, "run_times": {"this_property": ["Our DFT code, r²SCAN single point, 31 runs (16 atoms, 72 k-points): 11 to 22 s each on 4 vCPUs (AMD EPYC), summing to 8.4 min.", "Our DFT code, r²SCAN single point, 92 runs (32 atoms, 36 k-points): 8 to 19 s each on 16 vCPUs (AMD EPYC), summing to 18 min.", "Our DFT code, r²SCAN DFPT permittivity and Born charges with their ground state (16 atoms, 45 k-points, further k-points of its own for the field's response): 12 s on 16 vCPUs (AMD EPYC).", "phonopy, phonon spectrum and thermal properties from given force constants (16 atoms): 18 s on 4 vCPUs (Intel Xeon).", "phonopy, phonon density of states from given force constants (16 atoms): 6 s on 4 vCPUs (Intel Xeon).", "Together these used 5.5 vCPU-hours."]}}